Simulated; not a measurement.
{"formula": "La8MgAl2", "space_group": "Immm", "property": "Bader charges", "method": {"name": "r²SCAN, with Bader's analysis of the density", "program": "our DFT code", "known_error": "In our tests on over 100 crystals, our DFT code's and VASP's mean charges of an element differed by 0.01 e in the median, and by about 0.3 e at most, in perchlorates, where our DFT code's match a calculation with all the electrons."}, "notes": ["Sites are numbered by element in the order of the structure's list, and are given only where an element's atoms differ by 0.05 e or more.", "A Bader charge is not an oxidation state: in a salt it's usually smaller, and in an alloy it also counts how the atoms share the space.", "Our own script averages the atoms' charges, and gives any maximum of the density on a bond between two like atoms of a non-metal or metalloid to those atoms.", "Electrons between the atoms, as in an electride, count as an atom's unless the density has a maximum there."], "values": {"mean_charges_e": {"La": 0.48, "Mg": -0.62, "Al": -1.59}, "charges_of_unlike_sites_e": {"La1": 0.26, "La2": 0.45, "La3": 0.6}, "mean_basin_volumes_Å3": {"La": 32.1, "Mg": 30.3, "Al": 33.9}}, "structure": {"cell": {"a": 5.164, "b": 8.971, "c": 15.316}, "sites": [["La", "4g", 0, 0.3358, 0], ["La", "4i", 0, 0, 0.155], ["La", "8l", 0, 0.2176, 0.3449], ["Mg", "2b", 0, 0.5, 0.5], ["Al", "4j", 0.5, 0, 0.3018]], "relaxed_in": "r²SCAN", "starting_structure": "a calculated one from the Alexandria database"}, "ground_state": {"method": "r²SCAN", "program": "our DFT code", "energy_above_hull_meV_per_atom": 66, "magnetic_order": "none"}, "run_times": {"this_property": ["Our DFT code, r²SCAN single point with Bader charges (11 atoms, 240 k-points): 44 s on 4 vCPUs (AMD EPYC)."]}}